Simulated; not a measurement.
{"formula": "Mg14AlCrO16", "space_group": "Pmmm", "property": "Bader charges", "method": {"name": "r²SCAN+U (U = 1 eV on Cr), with Bader's analysis of the density", "program": "our DFT code", "known_error": "In our tests on over 100 crystals, our DFT code's and VASP's mean charges of an element differed by 0.01 e in the median, and by about 0.3 e at most, in perchlorates, where our DFT code's match a calculation with all the electrons."}, "notes": ["Sites are numbered by element in the order of the structure's list, and are given only where an element's atoms differ by 0.05 e or more.", "A Bader charge is not an oxidation state: in a salt it's usually smaller, and in an alloy it also counts how the atoms share the space.", "Our own script averages the atoms' charges, and gives any maximum of the density on a bond between two like atoms of a non-metal or metalloid to those atoms.", "The remaining notes are on the crystal's structure and ground state.", "In our tests on oxides, the gap in r²SCAN with a U missed measured ones by 0.5 eV on average, and was about as often too wide as too narrow.", "r²SCAN+U can choose the wrong magnetic order, or give one to a crystal that really has none."], "caution": "The crystal's structure or ground state is in some doubt; see the notes after the results.", "values": {"mean_charges_e": {"Mg": 1.74, "Al": 2.57, "Cr": 0.91, "O": -1.74}, "charges_of_unlike_sites_e": {"O1": -1.75, "O2": -1.75, "O3": -1.75, "O4": -1.67, "O5": -1.75, "O6": -1.73, "O7": -1.75, "O8": -1.75, "O9": -1.75}, "mean_basin_volumes_Å3": {"Mg": 4.5, "Al": 3.4, "Cr": 11.5, "O": 14.0}}, "structure": {"cell": {"a": 4.182, "b": 8.496, "c": 8.505}, "sites": [["Mg", "1a", 0, 0, 0], ["Mg", "1c", 0, 0, 0.5], ["Mg", "2o", 0.5, 0.2497, 0], ["Mg", "2p", 0.5, 0.2486, 0.5], ["Mg", "2s", 0.5, 0, 0.2514], ["Mg", "2t", 0.5, 0.5, 0.2519], ["Mg", "4u", 0, 0.2498, 0.2532], ["Al", "1e", 0, 0.5, 0], ["Cr", "1g", 0, 0.5, 0.5], ["O", "1b", 0.5, 0, 0], ["O", "1d", 0.5, 0, 0.5], ["O", "1f", 0.5, 0.5, 0], ["O", "1h", 0.5, 0.5, 0.5], ["O", "2m", 0, 0.2628, 0], ["O", "2n", 0, 0.2314, 0.5], ["O", "2q", 0, 0, 0.2424], ["O", "2r", 0, 0.5, 0.2134], ["O", "4v", 0.5, 0.2512, 0.2489]], "relaxed_in": "r²SCAN+U (U = 1 eV on Cr)", "starting_structure": "a calculated one from the Materials Project"}, "ground_state": {"method": "r²SCAN+U", "program": "our DFT code", "energy_above_hull_meV_per_atom": 114, "magnetic_order": "antiferromagnetic"}, "notes_on_the_results": {"notes": ["The remaining notes are on the crystal's structure and ground state.", "The lowest calculated mixture of competing phases rests on the fitted energy of Cr, with which that metal's compounds are usually off by 0.1 eV for each of its atoms, and seldom by over 0.3. Alloys and other metal-rich compounds of Cr are left out in r²SCAN+U, and one of them might lower the mixture."]}, "run_times": {"this_property": ["Our DFT code, r²SCAN+U single point with Bader charges (64 atoms, 96 k-points, spin-polarised): 82 s on 16 vCPUs (AMD EPYC)."]}}